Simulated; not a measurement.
{"formula": "Ag6SeF12", "space_group": "R-3", "property": "relaxed structure and formation energy", "method": {"name": "r²SCAN", "program": "dft", "known_error": "On oxides and halides in our tests, it missed measured formation enthalpies by 0.07 eV per atom and volumes by 1% on average. Its competing phases and elements may have used any of our builds. Put on one zero, their energies agreed within 0.13 meV per atom in nine of ten, but about one magnetic run in fifty ended in another state."}, "notes": ["The hull is built from a list of measured and predicted phases of these elements, in the same method. Most of those were relaxed by a learned potential and then loosely by DFT, which in a few left the potential's cell as it was.", "In our tests the cohesive energies of 22 transition metals missed by 0.4 eV per atom on average, and a compound carries its elements' errors in proportion.", "The states at the Fermi level are averaged over about 0.1 eV.", "A label such as F1 counts that element's sites, in the structure's order.", "The formation energy is relative to fcc Ag, trigonal Se and F₂ molecules.", "Our list of phases has no other structure of this formula, so none was compared.", "Without a U, r²SCAN can turn an insulating oxide or halide with moments into a metal.", "r²SCAN can give a metal moments that are too large, or that the real one lacks, and can choose the wrong order."], "caution": "Some of these results are doubtful; see the notes after them.", "structure": {"cell": {"a": 10.117, "c": 9.658}, "sites": [["Ag", "18f", 0.0401, 0.2476, 0.6475], ["Se", "3a", 0, 0, 0], ["F", "18f", 0.0191, 0.2325, 0.3997], ["F", "18f", 0.0569, 0.1792, 0.8866]], "relaxed_in": "r²SCAN", "before_relaxation": {"source": "a calculated one from the Open Quantum Materials Database", "space_group": "R-3", "cell": {"a": 9.993, "c": 9.535}, "sites": [["Ag", "18f", 0.0403, 0.2482, 0.6473], ["Se", "3a", 0, 0, 0], ["F", "18f", 0.0214, 0.2311, 0.3997], ["F", "18f", 0.0632, 0.1832, 0.8847]]}}, "values": {"formation_energy_eV_per_atom": -1.356, "energy_above_hull_meV_per_atom": 32, "cohesive_energy_eV_per_atom": 2.95, "band_gap_eV": 0.0, "states_at_fermi_level_per_eV_per_atom": 0.42, "unenhanced_sommerfeld_coefficient_mJ_per_K2_per_mol_of_atoms": 0.99, "density_g_per_cm3": 5.55, "volume_Å3_per_atom": 15.02, "magnetic_order": "ferromagnetic", "kind_of_order_is_decided_in_this_method": true, "net_moment_μB_per_formula_unit": 2.0, "dimensions_of_bonding": 3, "is_polar": false, "nearest_neighbours_Å": {"Se–F": 1.94, "Ag–F": 2.19}, "neighbours": {"Ag": "7 F at 2.19 to 2.78 Å", "Se": "6 F at 1.94 Å [SeF₆ octahedron]", "F1": "4 Ag at 2.19 to 2.49 Å", "F2": "1 Se at 1.94 Å and 3 Ag (1 at 2.44, 1 at 2.73 and 1 at 2.78 Å)"}, "shortest_distances_of_other_pairs_Å": {"Ag–Ag": 3.67}, "lowest_mixture_of_other_formulas": [{"formula": "Ag3F4", "space_group": "I-42d", "share_of_atoms": 0.632, "formation_energy_eV_per_atom": -1.241, "structure_is_by_analogy": true}, {"formula": "AgSeF5", "space_group": "Pnma", "share_of_atoms": 0.316, "formation_energy_eV_per_atom": -1.623, "structure_is_by_analogy": true}, {"formula": "SeF6", "space_group": "R-3", "share_of_atoms": 0.053, "formation_energy_eV_per_atom": -1.76, "structure_is_by_analogy": true}], "energy_above_that_mixture_meV_per_atom": 32}, "notes_on_the_results": {"notes": ["A learned potential took the relaxation's first steps, and DFT finished it. Its relaxation looked for no distortion of lower symmetry, except any that an order of spins or orbitals brings. A separate calculation of its harmonic phonons, in the same method, gave an imaginary mode. That may mean that the crystal would distort at 0 K, but in a metal or a magnet it can also be only an error of that calculation. These values are for the structure as given.", "Through its 7 F, Ag shares edges with 8 Ag and 1 Se, and corners with 2 Ag and 1 Se. Through its 6 F, Se shares edges with 6 Ag, and corners with 6 Ag.", "Its Fermi level lies about 0.3 eV below a gap of about 2.1 eV, with 2 holes between them for every 19 atoms."]}, "run_times": {"relaxation_and_ground_state": ["The learned potential PET-MAD, first guess at the structure, which DFT may not use (19 atoms): 13 s on 4 vCPUs (AMD EPYC).", "r²SCAN single point, 2 runs (19 atoms): 16 s (5×5×5 k-mesh, light settings) and 18 s (54 k-points, spin-polarised) on 4 vCPUs (AMD EPYC).", "r²SCAN single point, 10 runs (spin-polarised): from 10 s (19 atoms, 128 k-points, light settings) to 34 s (38 atoms, 162 k-points) on 16 vCPUs (AMD EPYC), summing to 3.4 min.", "r²SCAN relaxation (19 atoms, 160 k-points, spin-polarised, 8 steps): 29 s on 16 vCPUs (AMD EPYC).", "r²SCAN single point with band energies, 2 runs (19 atoms, 324 k-points, spin-polarised): 23 s (bands at 10 k-points) and 48 s (bands at 156 k-points) on 16 vCPUs (AMD EPYC).", "Together these used 84 vCPU-minutes."]}}